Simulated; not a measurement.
{"formula": "C15H12Ag2N4O6S", "space_group": "P-1", "property": "band gap", "method": {"name": "HSE06, without phonons or spin–orbit coupling, but for the values that name the coupling", "program": "dft", "known_error": "In our tests on 80 compounds of Cu or Ag, HSE06 missed the measured gap by 0.35 eV on average, and was usually too narrow."}, "notes": ["Coordinates of k are in the reciprocal axes of the conventional cell."], "structure": {"cell": {"a": 8.306, "b": 10.251, "c": 10.744, "alpha": 105.5, "beta": 102.71, "gamma": 97.89}, "sites": [["Ag", "2i", 0.0843, 0.4188, 0.0813], ["Ag", "2i", 0.223, 0.9606, 0.0517], ["C", "2i", 0.1412, 0.1532, 0.6967], ["C", "2i", 0.1444, 0.2188, 0.8302], ["C", "2i", 0.1639, 0.6205, 0.3844], ["C", "2i", 0.2088, 0.2305, 0.6274], ["C", "2i", 0.2209, 0.7339, 0.2367], ["C", "2i", 0.2249, 0.7413, 0.4917], ["C", "2i", 0.2898, 0.8583, 0.3379], ["C", "2i", 0.2916, 0.8612, 0.4682], ["C", "2i", 0.2808, 0.4304, 0.8293], ["C", "2i", 0.2841, 0.3716, 0.6935], ["C", "2i", 0.3659, 0.4526, 0.6288], ["C", "2i", 0.3656, 0.5706, 0.8977], ["C", "2i", 0.3794, 0.6379, 0.0416], ["C", "2i", 0.4482, 0.6444, 0.8315], ["C", "2i", 0.448, 0.5868, 0.6974], ["O", "2i", 0.1079, 0.3128, 0.2821], ["O", "2i", 0.1256, 0.1638, 0.1022], ["O", "2i", 0.1477, 0.1087, 0.2865], ["O", "2i", 0.2407, 0.87, 0.8035], ["O", "2i", 0.3977, 0.0685, 0.9302], ["O", "2i", 0.483, 0.9401, 0.7713], ["N", "2i", 0.1266, 0.1954, 0.2265], ["N", "2i", 0.1624, 0.6159, 0.2583], ["N", "2i", 0.2072, 0.3517, 0.8947], ["N", "2i", 0.3734, 0.9592, 0.834], ["H", "2i", 0.0841, 0.044, 0.6526], ["H", "2i", 0.0914, 0.1582, 0.8859], ["H", "2i", 0.1142, 0.5236, 0.3981], ["H", "2i", 0.2065, 0.1865, 0.5229], ["H", "2i", 0.2206, 0.7416, 0.5918], ["H", "2i", 0.3384, 0.9494, 0.3142], ["H", "2i", 0.3441, 0.956, 0.5507], ["H", "2i", 0.3619, 0.4054, 0.5246], ["H", "2i", 0.3752, 0.5636, 0.0975], ["H", "2i", 0.492, 0.72, 0.0875], ["H", "2i", 0.5122, 0.6504, 0.6498], ["H", "2i", 0.5167, 0.7492, 0.8854], ["S", "2i", 0.2024, 0.7246, 0.0658]], "relaxed_in": "r²SCAN+rVV10", "starting_structure": "a measured one from the Crystallography Open Database"}, "values": {"band_gap_eV": 3.47, "gap_type": "indirect", "valence_top_at": "zone-boundary point k = (0.5, −0.5, 0)", "conduction_bottom_at": "zone-boundary point k = (0, 0.5, 0)", "least_direct_gap_eV": 3.51, "least_direct_gap_at": "Γ", "band_gap_with_spin_orbit_eV": 3.46}, "ground_state": {"method": "r²SCAN+rVV10", "program": "dft", "energy_above_hull_meV_per_atom": 445, "band_gap_eV": 2.33, "magnetic_order": "none"}, "notes_on_the_results": {"notes": ["The gap with spin–orbit coupling is HSE06's, less the 0.01 eV that the coupling takes from the gap in r²SCAN on this structure.", "The remaining notes are on the crystal's structure and ground state.", "Its volume ends 6% smaller than in the measured structure from which it began. The calculation leaves out thermal and zero-point expansion."]}, "run_times": {"this_property": ["HSE06 single point with band energies (80 atoms, 12 k-points, bands at 6 k-points): 55 s on 32 vCPUs (AMD EPYC).", "r²SCAN single point, 2 runs (80 atoms): 11 s (12 k-points) and 24 s (45 k-points) on 16 vCPUs (AMD EPYC).", "r²SCAN single point with band energies, 2 runs (80 atoms, 12 k-points): 26 s (bands at 38 k-points) and 39 s (bands at 70 k-points) on 16 vCPUs (AMD EPYC).", "r²SCAN+SOC single point with band energies (80 atoms, 12 k-points, with a search for the band edges over many further k-points): 49 s on 16 vCPUs (AMD EPYC).", "Together these used 69 vCPU-minutes.", "Of these, the runs added for a study of the band edges with spin–orbit coupling (methods run: r²SCAN, r²SCAN+SOC) used 40 vCPU-minutes.", "A calculation may also rest on runs that weren't added for it."]}}